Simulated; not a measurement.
{"formula": "Bi4InS7", "space_group": "Cm", "property": "electric field gradients and quadrupole couplings", "method": {"name": "r²SCAN+rVV10", "program": "dft", "known_error": "In our tests on 74 crystals, 83 quadrupole couplings of various elements lay typically 10% from the measured ones, and within 25% four times in five, though small ones can be far off."}, "notes": ["The gradients are for atoms at rest. Vzz is the tensor's principal value of largest size. A coupling is the size of eQVzz/h, for the isotope's tabulated quadrupole moment Q (Stone, IAEA, INDC(NDS)-0833, 2021, and for Bi arXiv:2503.19488). A site's number counts its element's sites in the structure's order. The gradients are calculated with harder PAW data than usual, which can change the gradients at elements other than Bi by about a tenth.", "Spin–orbit coupling is left out, which can move the gradients at and beside Bi and In. In our tests it moved some heavy elements' by next to nothing, and Bi's in Bi₂Se₃ by over half."], "caution": "Some of these results are doubtful; see the notes after them.", "values": {"sites": {"Bi1": {"Vzz_1e21_V_per_m2": -16.2, "asymmetry": 0.4, "Vzz_axis": "at 66° to its shortest bond (to S)", "isotope": "209Bi", "quadrupole_coupling_size_MHz": 165, "highest_NQR_line_MHz": 27.2}, "Bi2": {"Vzz_1e21_V_per_m2": 9.51, "asymmetry": 0.13, "Vzz_axis": "along b", "isotope": "209Bi", "quadrupole_coupling_size_MHz": 97.0, "highest_NQR_line_MHz": 16.1}, "Bi3": {"Vzz_1e21_V_per_m2": -8.65, "asymmetry": 0.63, "Vzz_axis": "at 46° to its shortest bond (to S)", "isotope": "209Bi", "quadrupole_coupling_size_MHz": 88.2, "highest_NQR_line_MHz": 14.2}, "Bi4": {"Vzz_1e21_V_per_m2": -9.16, "asymmetry": 0.78, "Vzz_axis": "at 72° to its shortest bond (to S)", "isotope": "209Bi", "quadrupole_coupling_size_MHz": 93.4, "highest_NQR_line_MHz": 14.8}, "In": {"Vzz_1e21_V_per_m2": -5.17, "asymmetry": 0.63, "isotope": "115In", "quadrupole_coupling_size_MHz": 96.6, "highest_NQR_line_MHz": 15.6}, "S1": {"Vzz_1e21_V_per_m2": -3.77, "asymmetry": 0.01, "isotope": "33S", "quadrupole_coupling_size_MHz": 6.33, "highest_NQR_line_MHz": 3.17}, "S2": {"Vzz_1e21_V_per_m2": -1.45, "asymmetry": 0.25, "isotope": "33S", "quadrupole_coupling_size_MHz": 2.43, "highest_NQR_line_MHz": 1.23}, "S3": {"Vzz_1e21_V_per_m2": 0.85, "asymmetry": 0.24, "isotope": "33S", "quadrupole_coupling_size_MHz": 1.42, "highest_NQR_line_MHz": 0.719}, "S4": {"Vzz_1e21_V_per_m2": -8.46, "asymmetry": 0.34, "isotope": "33S", "quadrupole_coupling_size_MHz": 14.2, "highest_NQR_line_MHz": 7.24}, "S5": {"Vzz_1e21_V_per_m2": -1.09, "asymmetry": 0.03, "isotope": "33S", "quadrupole_coupling_size_MHz": 1.83, "highest_NQR_line_MHz": 0.913}, "S6": {"Vzz_1e21_V_per_m2": -1.18, "asymmetry": 0.36, "isotope": "33S", "quadrupole_coupling_size_MHz": 1.97, "highest_NQR_line_MHz": 1.01}, "S7": {"Vzz_1e21_V_per_m2": -2.35, "asymmetry": 0.07, "isotope": "33S", "quadrupole_coupling_size_MHz": 3.94, "highest_NQR_line_MHz": 1.97}}}, "structure": {"cell": {"a": 13.053, "b": 4.005, "c": 11.845, "beta": 106.65}, "sites": [["Bi", "2a", 0, 0, 0], ["Bi", "2a", 0.1371, 0, 0.4356], ["Bi", "2a", 0.31, 0, 0.1662], ["Bi", "2a", 0.6808, 0, 0.7956], ["In", "2a", 0.8965, 0, 0.5655], ["S", "2a", 0.0381, 0, 0.7762], ["S", "2a", 0.2925, 0, 0.6407], ["S", "2a", 0.3421, 0, 0.9469], ["S", "2a", 0.5211, 0, 0.5226], ["S", "2a", 0.6606, 0, 0.0318], ["S", "2a", 0.7522, 0, 0.3614], ["S", "2a", 0.9603, 0, 0.2151]], "relaxed_in": "r²SCAN+rVV10", "starting_structure": "a calculated one from the Alexandria database"}, "ground_state": {"method": "r²SCAN+rVV10", "program": "dft", "energy_above_hull_meV_per_atom": 76, "magnetic_order": "none"}, "notes_on_the_results": {"notes": ["At Bi4, a coarser mesh of k-points changes the gradient by 13%.", "By Löwdin's projections, Bi1's p orbital along the axis of Vzz holds 0.81 electrons, and the two across it 0.73 each on average; Bi2's p orbital along the axis of Vzz holds 0.72 electrons, and the two across it 0.74 each on average; Bi4's p orbital along the axis of Vzz holds 0.78 electrons, and the two across it 0.72 each on average. These counts move charge from anions to cations, so they compare only between sites with like neighbours, and to about 0.03 electron. In our tests an imbalance of under 0.2 electron followed the gradient poorly.", "At In, S1, S2, S3, S4, S5, S6 and S7, a coarser mesh of k-points may change the gradient by up to a quarter, or by 0.04 × 10²¹ V/m² where it is small.", "The remaining notes are on the crystal's structure and ground state.", "The crystal's relaxation moved far from the starting structure.", "The ground state's Fermi level lies about 0.6 eV above a gap of about 1.1 eV, with 1 electron between them for every 12 atoms."]}, "run_times": {"this_property": ["r²SCAN+rVV10 single point with electric field gradients, 2 runs (12 atoms, 800 eV cutoff): 67 s (384 k-points) and 1.9 min (750 k-points) on 16 vCPUs (AMD EPYC).", "r²SCAN+rVV10 single point (12 atoms, 384 k-points): 29 s on 16 vCPUs (AMD EPYC).", "Together these used 55 vCPU-minutes."]}}